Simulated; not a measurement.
{"formula": "OsSe2", "space_group": "Pa-3", "property": "band gap", "method": {"name": "HSE06, without phonons or spin–orbit coupling, but for the values that name the coupling", "program": "dft"}, "notes": ["HSE06's band edges were sought on its k-mesh, at points where the ground state's bands lie at or near their edges, and where its own levels pointed to a narrower gap. So a place that symmetry doesn't fix is usually taken from those bands, and is only rough.", "The change that spin–orbit coupling makes to the gap is from HSE06 made self-consistent with it.", "Coordinates of k are in the reciprocal axes of the conventional cell."], "caution": "The crystal's structure or ground state is in some doubt; see the notes after the results.", "structure": {"cell": {"a": 5.976}, "sites": [["Os", "4a", 0, 0, 0], ["Se", "8c", 0.3784, 0.3784, 0.3784]], "relaxed_in": "r²SCAN", "starting_structure": "a measured one from the Crystallography Open Database"}, "values": {"band_gap_eV": 0.52, "gap_type": "indirect", "valence_top_at": "near k = (0.4, 0, 0)", "conduction_bottom_at": "Γ", "least_direct_gap_eV": 0.64, "least_direct_gap_at": "Γ", "band_gap_with_spin_orbit_eV": 0.35, "gap_type_with_spin_orbit": "direct, or nearly so", "least_direct_gap_with_spin_orbit_eV": 0.35}, "ground_state": {"method": "r²SCAN", "program": "dft", "energy_above_hull_meV_per_atom": 0, "band_gap_eV": 0.0, "band_gap_with_spin_orbit_eV": 0.0, "magnetic_order": "none"}, "notes_on_the_results": {"notes": ["The structure was relaxed as a metal's, since r²SCAN leaves it no gap.", "The remaining notes are on the crystal's structure and ground state.", "The ground state's bands, in r²SCAN, touch or overlap only slightly, and that functional can close a real gap.", "Spin–orbit coupling takes the ground state's density of states at the Fermi level from 0.02 to 0.20 per eV per atom."], "on_the_method": {"known_error": "In our tests on 13 compounds of Ru, Rh or Os without moments, to which it gave under 2.3 eV, HSE06's gap was always wider than the measured one, by 0.35 eV on average."}}, "run_times": {"this_property": ["HSE06 single point with band energies, 2 runs (12 atoms, 5×5×5 k-mesh, bands at 3 k-points): 74 s each on 16 vCPUs (Intel Xeon).", "HSE06 single point (12 atoms, 5×5×5 k-mesh): 58 s on 16 vCPUs (Intel Xeon).", "HSE06+SOC single point with band energies, 3 runs (12 atoms, 5×5×5 k-mesh): from 5.8 min (bands at 1 k-point) to 6.0 min (bands at 3 k-points) on 32 vCPUs (AMD EPYC), summing to 18 min.", "Together these used 10 vCPU-hours."]}}